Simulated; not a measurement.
{"formula": "Pt2HfSi", "space_group": "Cmcm", "property": "relaxed structure and formation energy", "method": {"name": "r²SCAN", "program": "our DFT code", "known_error": "On alloys and other crystals with few anions or none in our tests, it missed measured formation enthalpies by 0.05 eV per atom and volumes by 1.5% on average. Its competing phases and elements may have used one too. Put on one zero, their energies agreed within 0.13 meV per atom in nine of ten, but about one magnetic run in fifty ended in another state."}, "notes": ["A learned potential took the relaxation's first steps, and DFT finished it. No distortion of lower symmetry was looked for, except any that an order of spins or orbitals brings, so the crystal may be unstable against one.", "The values with spin–orbit coupling rest on a further run, with no atom moved. All the others leave it out. In our tests on six compounds, our DFT code and VASP differed by 0.01 eV per atom on average in the coupling's effect on the formation energy.", "The hull is built from a list of measured and predicted phases of these elements, in the same method. Most of those were relaxed by a learned potential and then loosely by DFT, which in a few left the potential's cell as it was.", "In our tests the cohesive energies of 22 transition metals missed by 0.4 eV per atom on average, and a compound carries its elements' errors in proportion.", "The states at the Fermi level are averaged over about 0.1 eV.", "The formation energy is relative to fcc Pt, hcp Hf and diamond Si.", "Our list of phases has no other structure of this formula, so none was compared."], "values": {"formation_energy_eV_per_atom": -1.095, "energy_above_hull_meV_per_atom": 12, "cohesive_energy_eV_per_atom": 6.69, "band_gap_eV": 0.0, "states_at_fermi_level_per_eV_per_atom": 0.34, "unenhanced_sommerfeld_coefficient_mJ_per_K2_per_mol_of_atoms": 0.81, "density_g_per_cm3": 15.59, "volume_Å3_per_atom": 15.89, "magnetic_order": "none", "formation_energy_with_spin_orbit_eV_per_atom": -1.079, "band_gap_with_spin_orbit_eV": 0.0, "states_at_fermi_level_with_spin_orbit_per_eV_per_atom": 0.33, "dimensions_of_bonding": 3, "is_polar": false, "nearest_neighbours_Å": {"Pt–Si": 2.43, "Hf–Si": 2.73}, "neighbours": {"Pt": "3 Si (1 at 2.43 and 2 at 2.51 Å), 4 Pt (1 at 2.76, 1 at 2.78 and 2 at 2.95 Å) and 5 Hf (2 at 2.91, 2 at 3.03 and 1 at 3.24 Å) [distorted cuboctahedron]", "Hf": "3 Si (1 at 2.73 and 2 at 2.83 Å), 10 Pt (4 at 2.91, 4 at 3.03 and 2 at 3.24 Å) and 2 Hf at 3.61 Å", "Si": "6 Pt (2 at 2.43 and 4 at 2.51 Å) and 3 Hf (1 at 2.73 and 2 at 2.83 Å)"}, "shortest_distances_of_other_pairs_Å": {"Si–Si": 3.84}, "lowest_mixture_of_other_formulas": [{"formula": "HfPtSi", "space_group": "Pnma", "share_of_atoms": 0.562, "formation_energy_eV_per_atom": -1.163, "structure_is_from": "the Materials Project"}, {"formula": "HfPt5Si", "space_group": "P4/mmm", "share_of_atoms": 0.438, "formation_energy_eV_per_atom": -1.035, "structure_is_by_analogy": true}], "energy_above_that_mixture_meV_per_atom": 12}, "structure": {"cell": {"a": 3.839, "b": 9.633, "c": 6.875}, "sites": [["Pt", "8f", 0, 0.1389, 0.0477], ["Hf", "4c", 0, 0.4422, 0.25], ["Si", "4c", 0, 0.7258, 0.25]], "relaxed_in": "r²SCAN", "before_relaxation": {"source": "a calculated one from the Open Quantum Materials Database", "space_group": "Cmcm", "cell": {"a": 3.847, "b": 9.714, "c": 6.924}, "sites": [["Pt", "8f", 0, 0.1379, 0.0478], ["Hf", "4c", 0, 0.4433, 0.25], ["Si", "4c", 0, 0.7267, 0.25]]}}, "notes_on_the_results": {"notes": ["The relaxed crystal is itself among the listed phases, one from OQMD.", "No lower state came from starting with parallel or opposed spins."]}, "run_times": {"relaxation_and_ground_state": ["The learned potential PET-MAD, first guess at the structure, which DFT may not use (8 atoms): 18 s on 4 vCPUs (Intel Xeon).", "Our DFT code, r²SCAN single point, 12 runs: from 6 s (8 atoms, 72 k-points, spin-polarised) to 81 s (16 atoms, 120 k-points, spin-polarised, light settings) on 4 vCPUs, summing to 5.4 min.", "Our DFT code, r²SCAN relaxation (8 atoms, 288 k-points, 6 steps): 35 s on 4 vCPUs (Intel Xeon Platinum 8488C).", "Our DFT code, r²SCAN single point with band energies (8 atoms, 320 k-points, bands at 295 k-points): 19 s on 4 vCPUs (Intel Xeon 6975P-C).", "Our DFT code, r²SCAN single point with density of states (8 atoms, 144 k-points, 1,152-point k-mesh for the density of states): 17 s on 4 vCPUs (Intel Xeon Platinum 8488C).", "Our DFT code, r²SCAN+SOC single point with density of states (8 atoms, 144 k-points, 1,152-point k-mesh for the density of states): 24 s on 16 vCPUs (AMD EPYC).", "Together these used 34 vCPU-minutes."]}}